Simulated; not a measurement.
{"series": "CO* → C* + O* on Rh(111)", "what_changes": "the layer that covers the face", "about": "These values are gathered from the members' own records, and the series may have further members that aren't given here. A pair of members is compared in the methods that have both. The methods disagree on it if two put it in opposite orders, each by more than any stated margin, and it's otherwise too close to tell if one is within that margin. Signs are counted likewise. A percentage is null where the mean size is within the margin. Agreement between methods doesn't show that they're right.", "quantities": [{"quantity": "the top above the free molecule, in eV", "methods_and_checks": ["Plane-wave PAW DFT. rev-vdW-DF2 made the structures and vibrations, from starts that learned potentials proposed, and r²SCAN+rVV10, optB88-vdW and RPBE are single points on those structures. optB88-vdW is close kin to rev-vdW-DF2, so their agreement shows little. RPBE has no dispersion, so it binds large fragments too weakly, to the slab and to each other. A star marks what is adsorbed. Energies are electronic, with no zero-point energy unless they say so. PET-MAD ran with D3 dispersion. A covered cell keeps its whole layer, and no barrier to getting through that is counted. Against 15 barriers of small molecules on Ru, Rh, Ir and NiAl, derived from measurements (three are those of functionals that match molecular beams, one of them RPBE), the mean absolute error was 0.41 eV (46% of the mean size) in rev-vdW-DF2, 0.50 (55%) in r²SCAN+rVV10, 0.35 (39%) in optB88-vdW and 0.16 (18%) in RPBE. On average rev-vdW-DF2 put the 7 from the gas 0.56 eV (77%) too low, the 5 splittings on the surface 0.29 eV (31%) too low and the 3 recombinations 0.28 eV (22%) too high. In rev-vdW-DF2, 29 differences between them of over 0.2 eV (0.87 on average) were 58% off, and 86% had the right sign. So rev-vdW-DF2 missed our pass mark (0.2 eV and 25%, with differences under 50% off and 85% right in sign). RPBE met it. Trends between faces are barely tested. No measured case had a halogen, a precursor or a large ligand, or was on Mo or a silicide. That check is of clean faces. Among spectators only two values were checked, water's binding among O on Ru and CO's barrier to burning among O on Rh (with 0.44 of a layer, against the measured 0.5), and the mean absolute error was 0.18 eV (20% of the mean size) in rev-vdW-DF2, 0.33 (37%) in r²SCAN+rVV10, 0.18 (21%) in optB88-vdW and 0.27 (30%) in RPBE. These are too few for a pass."], "members": [{"member": "none", "rev-vdW-DF2": 0.7, "r²SCAN+rVV10": 0.53, "optB88-vdW": 0.83, "RPBE": 1.46}, {"member": "C*, 4 in the cell, or 4.0 a nm²", "note": "Its own record lists doubts. ", "rev-vdW-DF2": 1.44, "r²SCAN+rVV10": 1.36, "optB88-vdW": 1.56, "RPBE": 2.18}, {"member": "CHC*, 4 in the cell, or 4.0 a nm²", "note": "Its own record lists doubts. ", "rev-vdW-DF2": 1.33, "r²SCAN+rVV10": 1.23, "optB88-vdW": 1.39, "RPBE": 2.07}, {"member": "CO*, 6 in the cell, or 6.0 a nm²", "rev-vdW-DF2": 1.04, "r²SCAN+rVV10": 0.9, "optB88-vdW": 1.14, "RPBE": 1.86}, {"member": "CO*, 10 in the cell, or 9.9 a nm²", "rev-vdW-DF2": 1.93, "r²SCAN+rVV10": 1.73, "optB88-vdW": 2.06, "RPBE": 3.04}], "agreement": {"margin": 0.05, "all methods but RPBE": {"on_each_member's_sign": {"agree": 5, "disagree": 0}, "on_each_pair's_order": {"agree": 10, "disagree": 0}}, "all methods": {"on_each_member's_sign": {"agree": 5, "disagree": 0}, "on_each_pair's_order": {"agree": 10, "disagree": 0}}, "r²SCAN+rVV10 against rev-vdW-DF2": {"on_each_member's_sign": {"agree": 5, "disagree": 0}, "on_each_pair's_order": {"agree": 10, "disagree": 0}, "mean_difference": -0.138, "mean_absolute_difference_as_percent_of_the_mean_size": 10.7, "mean_absolute_difference_in_changes_between_members_as_percent_of_their_mean_size": 10.8}, "optB88-vdW against rev-vdW-DF2": {"on_each_member's_sign": {"agree": 5, "disagree": 0}, "on_each_pair's_order": {"agree": 10, "disagree": 0}, "mean_difference": 0.108, "mean_absolute_difference_as_percent_of_the_mean_size": 8.4, "mean_absolute_difference_in_changes_between_members_as_percent_of_their_mean_size": 5.9}, "RPBE against rev-vdW-DF2": {"on_each_member's_sign": {"agree": 5, "disagree": 0}, "on_each_pair's_order": {"agree": 10, "disagree": 0}, "mean_difference": 0.834, "mean_absolute_difference_as_percent_of_the_mean_size": 64.8, "mean_absolute_difference_in_changes_between_members_as_percent_of_their_mean_size": 28.7}}}]}